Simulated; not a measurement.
{"property": "capture of carriers at a defect's level", "host": "4H-SiC", "formula": "SiC", "space_group": "P6_3mc", "defect": "O on a site of C next to Sc on a site of Si", "symbol": "O_C–Sc_Si", "level": "(0/-1)", "lies_on": "the hexagonal site of C and the quasi-cubic site of Si", "series": ["Capture at the levels of O_C–Sc_Si in 4H-SiC", "Capture at the (0/-1) level of O_C in 4H-SiC, alone and with a neighbouring defect", "Capture at the (0/-1) level of Sc_Si in 4H-SiC, alone and with a neighbouring defect"], "method": "Every value is calculated by DFT, and not measured, in our plane-wave PAW DFT code. Each is under its method's name: the screened hybrid HSE06; DD-r²SCAN, which is r²SCAN with a share of 1/ε∞ = 0.151 of unscreened exact exchange; the middle-range hybrid HISS; or plain r²SCAN, whose gap is too narrow. The cell has 160 sites, on r²SCAN's lattice, with a shifted 2×2×2 k-mesh and smooth cutoffs centred on 510 eV (HSE06 and HISS) and 540 eV (DD-r²SCAN and r²SCAN). Each charge's start came from a search of many sites, shapes and spins in r²SCAN and HSE06, on an earlier build. HSE06 relaxed those starts. To find two states that a downhill path joins, one charge's structure is then given the other charge and relaxed. Each method relaxed both states at those spins, and followed each along the line through the minima, with closed shells kept unpolarised. Lower electronic states were searched for at both minima's structures, and not at the other points. The points take a looser SCF tolerance than the default, which moved a test's energy by under 0.2 meV. Where the carrier leaves its orbital on the defect, the difference of the two curves is extended as a straight line. Levels have Kumagai and Oba's correction (Phys. Rev. B 89, 195205), and count from that method's own band edges. The ions beyond the cell are added, as a second vibration that a point charge displaces, to the relaxation energies, Huang–Rhys factors, light, barriers and cross-sections. Cross-sections follow Alkauskas, Yan and Van de Walle (Phys. Rev. B 90, 075202), on each method's anharmonic curves. All take HSE06's electron–phonon coupling with the bands within 26 meV of the edge, uncorrected for the cell's charge, and a point charge's Sommerfeld factor at HSE06's harmonic mean mass. That analysis is by our own code. There is no spin–orbit coupling, dispersion term, vibrational entropy or narrowing of the gap by vibrations.", "lab_check": {"result": "This kind missed most of the marks that were set before it was compared with measurements. Only its levels passed. The figures are HSE06's, mostly for Si, Ge and GaN, and no gate oxide or silicon nitride was checked.", "levels": "Passed in HSE06 and DD-r²SCAN, and missed in the other two. 55 of 57 were found, and missed by 0.13 eV on average (10% of the gap), and by up to 0.67. DD-r²SCAN's missed by 0.13, HISS's by 0.18 and r²SCAN's by 0.28. Differences within a host missed by 0.14 eV, which is 90% of their mean size, though those over 0.2 eV had the right sign in 93% of pairs. The only three in oxides (Ga₂O₃ and ZnO) were all about 0.4 eV too shallow (34 to 71% of their depth). HSE06's gaps of GaN and AlN are 8% too narrow, and the other hybrids' 5 to 16% too wide. Oxides' gaps may be further off.", "relaxation_energies": "Missed. 20 were too large by 0.17 eV on average (53% of the measured mean), as an offset and not a factor, and the other hybrids' were larger still. In GaN about 0.07 eV of that comes from how the measured ones are defined. Changes within a host were good to 28%, and those over 0.1 eV had the right sign in 96% of pairs. Ten phonon energies were 37% too low, largely as they leave out the ions beyond the cell.", "light": "Missed. All 16 energies were too low, by 0.45 eV on average (17%; DD-r²SCAN's missed by 12% and HISS's by 11%) and by up to 1.3 in ZnO, though changes over 0.2 eV within a host all had the right sign. Ten widths in GaN were within 11% on average, but their order was unreliable.", "cross_sections": "Missed badly. 30 of 44 got a value. The 16 that release under three times their relaxation energy were off by a median factor of 10, and by up to 10⁵. The other 14 were off by a median factor of about 6,000, and by up to 10¹⁰ or more, nearly all too low, as were all 7 at attractive centres.", "barriers": "Missed. The cross-sections' own had a value for only 11, which missed by 0.02 eV on average, or as much as their size. Of the 16 classical barriers on the curves, 8 were under 0.1 eV, and the rest were 0.12 to 2.3 eV. So a high barrier or a small cross-section here doesn't show that the real capture is slow."}, "known_error": "A random sample, of 69 levels of 25 defects, was repeated in HSE06 in a cell about twice as large, at one k-point. In gaps over 2 eV the levels moved by 0.3% of the gap on average, the relaxation energies by 1.5% of their mean and the barriers by 5% of theirs. In narrower gaps those were 1.3%, 7% and 27%, the last mostly in a few cases. Cross-sections typically moved under twofold, but at worst by over 10⁵ (in Ge). By the later, fuller set of those repeats, about one in nine distances between the minima, and one in seven Huang–Rhys factors, moved by 10% or more. Searching 26 crossings in all coordinates changed their barriers by about 20% of their mean, and lowered 5 by over 0.1 eV. In a small cell, VASP's HSE06 repeated 172 sums of the two relaxation energies to 0.3% of their mean in the wider gaps, and to 0.5% in the narrower. In one more it ended in another electronic state, and was 55% higher. A barrier that rests on an extended curve is rough. Searching 61 defects again, with three times the random moves, found a lower state at 7 of their 183 stable charges (4%).", "definitions": "Q is the mass-weighted distance along the straight line from the higher charge's minimum (x = 0) to the lower's (x = 1). A charge's relaxation energy is its energy at the other's structure above its own minimum. Its phonon energy is from the cell's curvature along Q about that minimum, and its Huang–Rhys factor counts the phonons in its relaxation. A barrier on the curves is the least classical energy at which the two states meet, with the carrier at its band's edge. Tunnelling or a crossing off the line can make a real activation energy far lower, and a repulsive centre's field adds to it. Marcus's is (released − λ)²/4λ, for the mean relaxation energy λ, where the two are within twofold. A capture is inverted if it releases more than the final charge's relaxation energy. Light's energies are vertical ones, between the level and that band's edge. They're given where they lie in the gap and both charges keep the carrier on the defect, and don't show that it glows. A width is at half height, for a Gaussian. It takes one vibration along the line for all those in the cell, and so is narrower than they would give wherever soft and stiff ones both take part. A cross-section is for direct capture by many phonons alone, into one final structure, and is the coefficient over √(3kT/m), with the density-of-states mass. It leaves out capture through excited or hydrogen-like states, other vibrations, Auger capture and light, so a real one can be far larger. The carrier is taken to be in its band, though many oxides trap holes by themselves. A host's atom between the sites, with an empty site beside it, has sometimes just swung aside by about 1 Å, with its bonds whole. A small v is a vacancy.", "band_gap_eV": {"HSE06": 3.14, "DD-r²SCAN": 3.5, "HISS": 3.68, "r²SCAN": 2.61}, "level_above_valence_band_eV": {"HSE06": 2.61, "DD-r²SCAN": 2.81, "HISS": 2.97, "r²SCAN": 2.28}, "distance_between_the_minima_u½Å": {"HSE06": 1.6, "DD-r²SCAN": 1.53, "HISS": 1.55, "r²SCAN": 1.54}, "longest_move_of_an_atom_Å": {"HSE06": 0.25, "DD-r²SCAN": 0.23, "HISS": 0.23, "r²SCAN": 0.24}, "part_of_each_relaxation_energy_from_ions_beyond_the_cell_eV": 0.09, "states": [{"charge": 0, "net_spin_μB": 1, "structure_in_HSE06": "One O lies 0.59 Å from a 4-fold site of C, with 2 Si at 1.72 Å and 1 Sc at 2.08 Å. One Sc lies on a 4-fold site of Si, with 1 O at 2.08 Å and 3 C at 2.10 to 2.20 Å. Those two atoms are 2.08 Å apart.", "relaxation_energy_eV": {"HSE06": 0.66, "DD-r²SCAN": 0.66, "HISS": 0.73, "r²SCAN": 0.61}, "phonon_energy_meV": {"HSE06": 38, "DD-r²SCAN": 41, "HISS": 43, "r²SCAN": 37}, "Huang_Rhys_factor": {"HSE06": 16.0, "DD-r²SCAN": 15.0, "HISS": 16.0, "r²SCAN": 15.0}}, {"charge": -1, "net_spin_μB": 0, "structure_in_HSE06": "One O lies 0.80 Å from a 4-fold site of C, with 2 Si at 1.67 to 1.68 Å and 1 Sc at 2.09 Å. One Sc lies 0.37 Å from a 4-fold site of Si, with 1 O at 2.09 Å, 3 C at 2.11 to 2.27 Å and 1 Si at 2.74 Å. Those two atoms are 2.09 Å apart.", "relaxation_energy_eV": {"HSE06": 0.54, "DD-r²SCAN": 0.55, "HISS": 0.62, "r²SCAN": 0.48}, "phonon_energy_meV": {"HSE06": 45, "DD-r²SCAN": 47, "HISS": 49, "r²SCAN": 44}, "Huang_Rhys_factor": {"HSE06": 11.0, "DD-r²SCAN": 11.0, "HISS": 12.0, "r²SCAN": 9.6}}], "electron_capture": {"reaction": "O_C–Sc_Si(0) + e⁻ → O_C–Sc_Si(-1)", "centre": "neutral", "energy_released_eV": {"HSE06": 0.53, "DD-r²SCAN": 0.69, "HISS": 0.71, "r²SCAN": 0.33}, "barrier_on_the_curves_eV": {"HSE06": 0.0, "DD-r²SCAN": 0.01, "HISS": 0.0, "r²SCAN": 0.02}, "Marcus's_barrier_eV": {"HSE06": 0.0, "DD-r²SCAN": 0.0, "HISS": 0.0, "r²SCAN": 0.02}, "emitted_light_eV": {"DD-r²SCAN": 0.13, "HISS": 0.09}, "absorbed_light_that_frees_the_carrier_eV": {"HSE06": 1.18, "DD-r²SCAN": 1.35, "HISS": 1.44, "r²SCAN": 0.93}, "direct_multiphonon_cross_section_at_300_K_cm²": {"HSE06": 9.9e-15, "DD-r²SCAN": 7.9e-15, "HISS": 8.9e-15, "r²SCAN": 5e-15}, "its_range_among_the_hybrids_in_decades": 0.1, "in_HSE06": {"coupling_eV_per_u½Å": 0.045, "coupling_taken_at": "O_C–Sc_Si(-1)", "Sommerfeld_factor_at_300_K": 1.0, "coefficient_at_300_K_cm³_per_s": 1.9e-07, "cross_section_cm²": {"150 K": 1.6e-14, "450 K": 7.1e-15}, "its_activation_energy_near_300_K_eV": -0.02}}, "hole_capture": {"reaction": "O_C–Sc_Si(-1) + h⁺ → O_C–Sc_Si(0)", "centre": "attractive", "energy_released_eV": {"HSE06": 2.61, "DD-r²SCAN": 2.81, "HISS": 2.97, "r²SCAN": 2.28}, "barrier_rests_on_an_extended_curve_in": "DD-r²SCAN, HISS and r²SCAN", "Marcus's_barrier_eV": {"HSE06": 1.71, "DD-r²SCAN": 2.0, "HISS": 1.95, "r²SCAN": 1.39}, "emitted_light_eV": {"HSE06": 1.96, "DD-r²SCAN": 2.15, "HISS": 2.24, "r²SCAN": 1.67}, "its_width_at_0_K_eV": {"HSE06": 0.46, "DD-r²SCAN": 0.47, "HISS": 0.49, "r²SCAN": 0.44}, "absorbed_light_that_frees_the_carrier_eV": {"DD-r²SCAN": 3.37, "HISS": 3.59}, "doubts_on_the_cross_section": "In HSE06 the capture releases over three times its relaxation energy, where one vibration gives far too little, and other routes usually take over. An attractive centre often captures much faster through its hydrogen-like states.", "direct_multiphonon_cross_section_at_300_K_cm²": {"HSE06": "under 1e-24", "DD-r²SCAN": "under 1e-24", "HISS": "under 1e-24", "r²SCAN": "under 1e-24"}, "in_HSE06": {"coupling_eV_per_u½Å": 0.0009, "coupling_taken_at": "O_C–Sc_Si(0)", "Sommerfeld_factor_at_300_K": 13.0}}, "agreement_between_methods": {"the_level_lies": {"in the gap's upper half": "HSE06, DD-r²SCAN, HISS and r²SCAN"}, "the_lower_barrier_on_the_curves_is": {"the electron's": "HSE06, DD-r²SCAN, HISS and r²SCAN"}, "the_electron's_capture_is": {"not inverted": "HSE06 and r²SCAN", "inverted": "DD-r²SCAN and HISS"}, "the_hole's_capture_is": {"inverted": "HSE06, DD-r²SCAN, HISS and r²SCAN"}, "range_of_λ_among_the_hybrids_as_percent_of_its_mean": 13}, "atoms_in_HSE06": {"orbital_that_takes_the_carrier": "By Löwdin's projections at x = 0.5 and one k-point, which can make like atoms differ, it has 48% on Si3 (mostly p), 11% on Sc1 (mostly d), 6% on O1 (mostly p) and 5% on C4 (mostly p), and 8% on the half of the atoms that is furthest from the defect.", "bonds_and_near_distances_that_change_most_Å_from_0_to_-1": ["C3–Sc1 2.198 → 2.274", "Si3–C5 1.860 → 1.920", "Si3–C6 1.860 → 1.919", "Si4–C4 1.885 → 1.834", "Si1–O1 1.721 → 1.674", "Si2–O1 1.722 → 1.676"], "columns": "atom | place at x = 0, in Å from the defect's middle | move to x = 1, in Å | moments at x = 0 and 1, in μB | Bader charges likewise", "nearest_atoms": ["O1 | 0.90 0.52 -0.01 | 0.05 0.03 0.24 | 0.10 0.00 | -1.69 -1.72", "Sc1 | -0.90 -0.52 0.01 | 0.06 0.03 -0.08 | 0.09 0.00 | 1.83 1.80", "Si1 | 2.19 -0.57 0.34 | 0.01 0.00 0.03 | 0.01 0.00 | 2.96 2.97", "Si2 | 0.60 2.18 0.33 | 0.01 0.00 0.03 | 0.01 0.00 | 2.96 2.97", "C1 | -1.04 -2.56 -0.47 | 0.00 0.01 -0.01 | 0.00 0.00 | -2.75 -2.77", "C2 | -2.73 0.38 -0.47 | 0.00 0.00 -0.01 | 0.00 0.00 | -2.75 -2.77", "C3 | -1.01 -0.58 2.21 | 0.01 0.01 -0.01 | 0.01 0.00 | -2.75 -2.76", "Si3 | 0.46 0.27 -2.53 | -0.06 -0.03 0.13 | 0.37 0.00 | 2.23 1.70", "C4 | -1.11 -0.64 -2.95 | -0.03 -0.02 -0.07 | 0.07 0.00 | -2.87 -2.89", "C5 | 2.06 -0.60 -2.94 | -0.01 0.00 -0.01 | 0.03 0.00 | -2.87 -2.87", "C6 | 0.51 2.08 -2.94 | -0.01 -0.01 -0.01 | 0.03 0.00 | -2.87 -2.87", "Si4 | -1.06 -0.61 -4.84 | -0.01 0.00 -0.01 | 0.04 0.00 | 2.86 2.88"]}, "curves_in_HSE06": {"columns": "x | Q in u½Å | the cell's energy in eV above its own minimum, of O_C–Sc_Si(0) | of O_C–Sc_Si(-1). Brackets mark a point that the curve leaves out, as one charge's electrons are changing their state there or before it, and a dash one that wasn't obtained.", "points": ["-2.83 | -4.52 | 2.610 | –", "-2.42 | -3.87 | 1.725 | –", "-1.47 | -2.35 | 0.498 | (1.406)", "-0.53 | -0.85 | 0.091 | (0.807)", "0.00 | 0.00 | 0.000 | 0.447", "0.25 | 0.40 | 0.030 | 0.279", "0.50 | 0.80 | 0.129 | 0.136", "0.75 | 1.20 | 0.306 | 0.037", "1.00 | 1.60 | 0.569 | 0.000", "1.50 | 2.39 | 1.357 | 0.173", "1.91 | 3.05 | 2.288 | 0.624", "2.33 | 3.72 | 3.481 | 1.418", "2.76 | 4.40 | (4.890) | 2.618"]}, "host_crystal": {"primitive_cell_Å": ["3.0779 0.0000 0.0000", "-1.5390 2.6655 0.0000", "0.0000 0.0000 10.0772"], "supercell_matrix": [[0, 4, 0], [2, -1, -1], [-5, -2, 0]], "nearest_image_Å": 12.3, "means_over_directions_in_r²SCAN": {"optical_permittivity": 6.64, "static_permittivity": 10.0, "mean_longitudinal_optical_phonon_meV": 121}, "masses_of_one_band_and_valley_in_HSE06": {"electron": {"density_of_states": 0.35, "harmonic_mean": 0.34}, "hole": {"density_of_states": 1.6, "harmonic_mean": 0.68}}}, "run_times": ["HSE06 relaxation and search for lower electronic states in our DFT code, 3 runs (160 atoms): 27 to 32 s each on one H100.", "HSE06 in our DFT code: both charges' relaxations, the points of both curves, and the searches for lower electronic states (160 atoms): 235 s on one H100.", "HSE06 relaxation of the perfect supercell, and band edges in the primitive cell, in our DFT code (160 atoms): 17 s on one H200.", "HSE06 electron–phonon couplings with the band edges in our DFT code (160 atoms): 158 s on one H100.", "DD-r²SCAN in our DFT code: both charges' relaxations, the points of both curves, and the searches for lower electronic states (160 atoms): 295 s on one H100.", "DD-r²SCAN relaxation of the perfect supercell, and band edges in the primitive cell, in our DFT code (160 atoms): 22 s on one H200.", "HISS in our DFT code: both charges' relaxations, the points of both curves, and the searches for lower electronic states (160 atoms): 279 s on one H100.", "HISS relaxation of the perfect supercell, and band edges in the primitive cell, in our DFT code (160 atoms): 24 s on one H200.", "r²SCAN in our DFT code: both charges' relaxations, the points of both curves, and the searches for lower electronic states (160 atoms): 1,433 s on 32 vCPUs (AMD EPYC 9755).", "r²SCAN relaxation of the perfect supercell, and band edges in the primitive cell, in our DFT code (160 atoms): 27 s on 32 vCPUs (AMD EPYC)."]}